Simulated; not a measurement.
{"formula": "ZrIrPdAl", "space_group": "F-43m", "property": "relaxed structure and formation energy", "method": {"name": "r²SCAN", "program": "our DFT code", "known_error": "On alloys and other crystals with few anions or none in our tests, it missed measured formation enthalpies by 0.05 eV per atom and volumes by 1.5% on average. Its competing phases and elements may have used any of our builds. Put on one zero, their energies agreed within 0.13 meV per atom in nine of ten, but about one magnetic run in fifty ended in another state."}, "notes": ["A learned potential took the relaxation's first steps, and DFT finished it. No distortion of lower symmetry was looked for, except any that an order of spins or orbitals brings, so the crystal may be unstable against one.", "The values with spin–orbit coupling rest on a further run, with no atom moved. All the others leave it out. In our tests on six compounds, our DFT code and VASP differed by 0.01 eV per atom on average in the coupling's effect on the formation energy.", "The hull is built from a list of measured and predicted phases of these elements, in the same method. Most of those were relaxed by a learned potential and then loosely by DFT, which in a few left the potential's cell as it was.", "In our tests the cohesive energies of 22 transition metals missed by 0.4 eV per atom on average, and a compound carries its elements' errors in proportion.", "The states at the Fermi level are averaged over about 0.1 eV.", "The formation energy is relative to ω-Zr (lower in r²SCAN than its usual form), fcc Ir, fcc Pd (ferromagnetic in r²SCAN, unlike the real metal; the moments lower that metal by about 10 meV per Pd atom) and fcc Al.", "Our list of phases has no other structure of this formula, so none was compared."], "values": {"formation_energy_eV_per_atom": -0.905, "energy_above_hull_meV_per_atom": 63, "cohesive_energy_eV_per_atom": 6.03, "band_gap_eV": 0.0, "states_at_fermi_level_per_eV_per_atom": 0.5, "unenhanced_sommerfeld_coefficient_mJ_per_K2_per_mol_of_atoms": 1.18, "density_g_per_cm3": 10.69, "volume_Å3_per_atom": 16.19, "magnetic_order": "none", "formation_energy_with_spin_orbit_eV_per_atom": -0.895, "band_gap_with_spin_orbit_eV": 0.0, "states_at_fermi_level_with_spin_orbit_per_eV_per_atom": 0.51, "dimensions_of_bonding": 3, "is_polar": false, "nearest_neighbours_Å": {"Ir–Al": 2.76, "Zr–Ir": 2.76, "Zr–Pd": 2.76}, "neighbours": {"Zr": "4 Ir at 2.76 Å, 4 Pd at 2.76 Å and 6 Al at 3.19 Å", "Ir": "4 Zr at 2.76 Å, 4 Al at 2.76 Å and 6 Pd at 3.19 Å", "Pd": "4 Zr at 2.76 Å, 4 Al at 2.76 Å and 6 Ir at 3.19 Å", "Al": "4 Ir at 2.76 Å, 4 Pd at 2.76 Å and 6 Zr at 3.19 Å"}, "lowest_mixture_of_other_formulas": [{"formula": "ZrIrAl", "space_group": "Pnma", "share_of_atoms": 0.462, "formation_energy_eV_per_atom": -1.024, "structure_is_from": "Alexandria"}, {"formula": "ZrPd3", "space_group": "P6_3/mmc", "share_of_atoms": 0.308, "formation_energy_eV_per_atom": -0.847, "structure_is_from": "the Materials Project"}, {"formula": "ZrIr5Al4", "space_group": "P4/mmm", "share_of_atoms": 0.192, "formation_energy_eV_per_atom": -1.04, "structure_is_from": "Alexandria"}, {"formula": "PdAl", "space_group": "P2_13", "share_of_atoms": 0.038, "formation_energy_eV_per_atom": -0.926, "structure_is_from": "the Materials Project"}], "energy_above_that_mixture_meV_per_atom": 63}, "structure": {"cell": {"a": 6.375}, "sites": [["Zr", "4a", 0, 0, 0], ["Ir", "4c", 0.25, 0.25, 0.25], ["Pd", "4d", 0.75, 0.75, 0.75], ["Al", "4b", 0.5, 0.5, 0.5]], "relaxed_in": "r²SCAN", "before_relaxation": {"source": "a calculated one from the Alexandria database", "space_group": "F-43m", "cell": {"a": 6.418}, "sites": [["Zr", "4a", 0, 0, 0], ["Ir", "4c", 0.25, 0.25, 0.25], ["Pd", "4d", 0.75, 0.75, 0.75], ["Al", "4b", 0.5, 0.5, 0.5]]}}, "notes_on_the_results": {"notes": ["No lower state came from starting with parallel or opposed spins."]}, "run_times": {"relaxation_and_ground_state": ["The learned potential PET-MAD, first guess at the structure, which DFT may not use (4 atoms): 11 s on 4 vCPUs (AMD EPYC).", "Our DFT code, r²SCAN single point, 7 runs: from 5 s (4 atoms, 8×8×8 k-mesh, light settings) to 17 s (8 atoms, 256 k-points, spin-polarised, light settings) on 4 vCPUs, summing to 66 s.", "Our DFT code, r²SCAN relaxation, 2 runs (4 atoms, 4 steps): 6 s (8×8×8 k-mesh) and 16 s (15×15×15 k-mesh) on 4 vCPUs.", "Our DFT code, r²SCAN single point with band energies (4 atoms, 9×9×9 k-mesh, bands at 132 k-points): 20 s on 4 vCPUs (Intel Xeon).", "Our DFT code, r²SCAN single point with density of states (4 atoms, 13×13×13 k-mesh): 12 s on 4 vCPUs (AMD EPYC).", "Our DFT code, r²SCAN+SOC single point with density of states (4 atoms, 13×13×13 k-mesh): 9 s on 16 vCPUs (AMD EPYC).", "Together these used 11 vCPU-minutes."]}}